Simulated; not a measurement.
{"formula": "TaCu3Zn2", "space_group": "P4/mmm", "property": "relaxed structure and formation energy", "method": {"name": "r²SCAN", "program": "dft", "known_error": "On alloys and other crystals with few anions or none in our tests, it missed measured formation enthalpies by 0.05 eV per atom and volumes by 1.5% on average. Its competing phases and elements may have used any of our builds. Put on one zero, their energies agreed within 0.13 meV per atom in nine of ten, but about one magnetic run in fifty ended in another state."}, "notes": ["A learned potential took the relaxation's first steps, and DFT finished it. No distortion of lower symmetry was looked for, except any that an order of spins or orbitals brings, so the crystal may be unstable against one.", "The values with spin–orbit coupling rest on a further run, with no atom moved. All the others leave it out.", "The hull is built from a list of measured and predicted phases of these elements, in the same method. Most of those were relaxed by a learned potential and then loosely by DFT, which in a few left the potential's cell as it was.", "In our tests the cohesive energies of 22 transition metals missed by 0.4 eV per atom on average, and a compound carries its elements' errors in proportion.", "The states at the Fermi level are averaged over about 0.1 eV.", "A label such as Cu1 counts that element's sites, in the structure's order.", "The formation energy is relative to bcc Ta, fcc Cu and hcp Zn.", "Our list of phases has no other structure of this formula, so none was compared."], "values": {"formation_energy_eV_per_atom": -0.046, "energy_above_hull_meV_per_atom": 53, "cohesive_energy_eV_per_atom": 3.81, "band_gap_eV": 0.0, "states_at_fermi_level_per_eV_per_atom": 0.37, "unenhanced_sommerfeld_coefficient_mJ_per_K2_per_mol_of_atoms": 0.87, "density_g_per_cm3": 10.52, "volume_Å3_per_atom": 13.22, "magnetic_order": "none", "formation_energy_with_spin_orbit_eV_per_atom": -0.045, "band_gap_with_spin_orbit_eV": 0.0, "states_at_fermi_level_with_spin_orbit_per_eV_per_atom": 0.37, "dimensions_of_bonding": 3, "is_polar": false, "nearest_neighbours_Å": {"Cu–Zn": 2.52, "Ta–Cu": 2.73}, "neighbours": {"Ta": "8 Cu at 2.73 Å and 4 Ta at 2.82 Å [cuboctahedron]", "Cu1": "8 Zn at 2.54 Å and 4 Cu at 2.82 Å", "Cu2": "4 Zn at 2.52 Å, 4 Ta at 2.73 Å and 4 Cu at 2.82 Å", "Zn": "8 Cu (4 at 2.52 and 4 at 2.54 Å) and 4 Zn at 2.82 Å"}, "shortest_distances_of_other_pairs_Å": {"Ta–Zn": 3.41}, "lowest_mixture_of_other_formulas": [{"formula": "Cu3Zn", "space_group": "Pm-3m", "share_of_atoms": 0.667, "formation_energy_eV_per_atom": -0.076, "structure_is_by_analogy": true}, {"formula": "Ta6Zn7", "space_group": "R-3m", "share_of_atoms": 0.217, "formation_energy_eV_per_atom": -0.154, "structure_is_from": "the Materials Project"}, {"formula": "Ta4Zn3", "space_group": "P6/mmm", "share_of_atoms": 0.117, "formation_energy_eV_per_atom": -0.128, "structure_is_from": "Alexandria"}], "energy_above_that_mixture_meV_per_atom": 53}, "structure": {"cell": {"a": 2.821, "c": 9.969}, "sites": [["Ta", "1a", 0, 0, 0], ["Cu", "1d", 0.5, 0.5, 0.5], ["Cu", "2h", 0.5, 0.5, 0.187], ["Zn", "2g", 0, 0, 0.3419]], "relaxed_in": "r²SCAN", "before_relaxation": {"source": "a calculated one from the Alexandria database", "space_group": "P4/mmm", "cell": {"a": 2.866, "c": 10.03}, "sites": [["Ta", "1a", 0, 0, 0], ["Cu", "1d", 0.5, 0.5, 0.5], ["Cu", "2h", 0.5, 0.5, 0.1859], ["Zn", "2g", 0, 0, 0.3409]]}}, "notes_on_the_results": {"notes": ["No lower state came from starting with parallel or opposed spins."]}, "run_times": {"relaxation_and_ground_state": ["The learned potential PET-MAD, first guess at the structure, which DFT may not use (6 atoms): 12 s on 4 vCPUs (Intel Xeon).", "r²SCAN single point, 11 runs: from 7 s (6 atoms, 392 k-points, light settings) to 22 s (12 atoms, 200 k-points, spin-polarised, light settings) on 4 vCPUs (AMD EPYC), summing to 2.2 min.", "r²SCAN relaxation (6 atoms, 486 k-points, 6 steps): 11 s on 4 vCPUs (AMD EPYC).", "r²SCAN single point with band energies (6 atoms, 588 k-points, bands at 255 k-points): 12 s on 4 vCPUs (AMD EPYC).", "r²SCAN single point with density of states (6 atoms, 200 k-points, 1,600-point k-mesh for the density of states): 10 s on 4 vCPUs (AMD EPYC).", "r²SCAN+SOC single point with density of states (6 atoms, 200 k-points, 1,600-point k-mesh for the density of states): 11 s on 16 vCPUs (AMD EPYC).", "Together these used 15 vCPU-minutes."]}}